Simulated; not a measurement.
{"fragment": "Mo(N(CH3)2)", "formula": "MoC2H6N", "face": "Mo₃Si(110)", "about": "Part of a network of reactions for the thermal atomic layer deposition of Mo3Si on itself. The slab was cut from the crystal at rev-vdW-DF2's lattice (a = 4.891 Å), and is 6.7 Å thick, with its lowest 44% of atoms held and Si outermost. In rev-vdW-DF2 it had the lowest surface energy of 15 endings of 5 low-index faces that aren't polar, each in its smallest cell, at chemical potentials midway between those of the film's equilibria with its two neighbouring solids. In rev-vdW-DF2's tests of this slab with Cl, CO and an adatom, a finer k-mesh than the energies' moved an energy of adsorption by up to 0.008 eV (0.5%), a wider cell (where the site was the same) by 0.005 eV (0.3%), and more held layers by 0.05 eV (3.1%), where the percentages are of those energies' mean size.", "method": "Plane-wave PAW DFT. rev-vdW-DF2 made the structures and vibrations, from starts that learned potentials proposed, and r²SCAN+rVV10, optB88-vdW and RPBE are single points on those structures. optB88-vdW is close kin to rev-vdW-DF2, so their agreement shows little, and RPBE has no dispersion, so it binds large fragments too weakly. A star marks what is adsorbed. Each fragment is alone in its cell on a clean face, where a film that grows is crowded and rough. Energies are electronic, with no zero-point energy unless they say so. The slab is Mo48Si24, with its lowest 32 atoms held, in a cell of 1.35 nm² by 25 Å, with a dipole correction. Its k-mesh is 2×2 shifted for structures and 3×3 shifted for energies, which are extrapolated from a Gaussian smearing of 0.2 eV. Each energy had a search for lower electronic states. rev-vdW-DF2's also tested for a magnet, and the other methods have spin only where it found one. Free molecules and solids were relaxed in rev-vdW-DF2 too, in cells and meshes of their own, and each method has one cutoff for them and the slab. Atoms count as bonded within 1.22 times the sum of their covalent radii plus 0.1 Å, and hollows of different stacking aren't told apart. Wavenumbers are with the slab held still, so by the reduced mass the stretch of a bond to one of its atoms is too low, by up to about half where that atom is much the lighter.", "search": "The learned potential PET-MAD relaxed 112 starts, which were made by docking it at random sites. It then tried 64 changes to the lowest. Another learned potential relaxed 144 more starts. DFT relaxed 5 of the proposed structures.", "known_errors": ["Against 9 binding energies of H, O and small molecules on Ru, Rh and Ir, derived from measurements, the mean absolute error was 0.33 eV (29% of the mean size) in rev-vdW-DF2, 0.49 (43%) in r²SCAN+rVV10, 0.33 (29%) in optB88-vdW and 0.29 (25%) in RPBE. In rev-vdW-DF2, all of them were too strong. RPBE's error is mostly that of NH₃ and two alkanes, which it binds too weakly or not at all. In rev-vdW-DF2, 7 differences between them of over 0.2 eV (0.61 on average) were 25% off, and 100% had the right sign. So rev-vdW-DF2 missed our pass mark (0.2 eV and 25%, with differences under 50% off and 85% right in sign). Trends between faces are barely tested. No measured case had a halogen, a precursor or a large ligand, or was on Mo or a compound.", "In all 26 whole reactions that were checked against tabulated enthalpies (of metal halides, carbonyls and RuO₄), all four methods put the way from the gaseous precursor to the film too far uphill, by a mean 1.6 to 1.9 eV a molecule (47% to 57% of the mean size). Their spread doesn't show this error, and how it's shared among the steps is unknown.", "A random 75 early fragments were searched again, about three times as hard and from another seed. In rev-vdW-DF2 that found a state over 0.1 eV lower (3% of a mean formation energy) in 6 of them, by at most 0.8 eV. The larger ones among them had had about 50 to 65 starts on PET-MAD, where later ones have 112."], "first_starts_that_became_something_else_on_PET-MAD": {"Mo* + N(CH3)2*": 1}, "formation_energy_eV": {"reaction": "Mo(solid) + 2 CH4(g) + NH3(g) → Mo(N(CH3)2)* + 2.5 H2(g)", "rev-vdW-DF2": 1.71, "r²SCAN+rVV10": 1.96, "optB88-vdW": 1.64, "RPBE": 2.73, "range": "1.09 eV, 54% of their mean size (0.32 eV without RPBE)", "signs": "agree"}, "in_rev-vdW-DF2": {"bonded": "Mo to 3 Mo and 3 Si; N to 1 Si", "bonds_to_the_slab_Å": {"Mo1–Mo(s)": [2.33, 2.82, 2.84], "Mo1–Si(s)": [2.58, 2.67, 2.77], "N6–Si(s)": [1.9]}, "own_bonds_Å": {"Mo1–N6": 2.23, "C2–N6": 1.48, "N6–C7": 1.48}, "bader_charge_e": -0.3, "bader_charges_e": {"Mo1": 0.38, "C2": 0.3, "N6": -1.34, "C7": 0.28}, "work_function_eV": {"clean": 4.7, "with_it": 4.05}, "d_band_centre_of_the_bonded_atoms_when_clean_eV": -0.36, "largest_move_of_a_slab_atom_Å": 0.19, "poses_and_their_eV_above_it_on_the_structures_mesh": [["Mo to 3 Mo and 3 Si; N to 1 Si", 0.0], ["Mo to 3 Mo and 3 Si", 0.01], ["Mo to 3 Mo and 3 Si; N to 1 Si", 0.05]], "structure_Å": "Mo1 0.00 0.00 0.86; C2 2.60 -0.98 2.49; H3 3.20 -1.84 2.85; H4 2.39 -0.32 3.34; H5 3.18 -0.43 1.74; N6 1.34 -1.46 1.88; C7 0.58 -2.25 2.88; H8 -0.35 -2.62 2.43; H9 0.34 -1.62 3.75; H10 1.17 -3.12 3.22; Mo(s) -0.57 1.32 -1.59; Mo(s) 1.46 -0.15 -1.55; Mo(s) -1.00 -1.48 -0.63; Si(s) 1.45 1.99 0.07; Si(s) -2.51 0.55 0.13; Si(s) 1.44 -2.27 0.17"}, "run_times": ["a search for a fragment's poses with the learned potential PET-MAD (82 atoms): 494 s on 16 vCPUs (AMD EPYC).", "relaxations with a learned potential, and not DFT (82 atoms): 22 s on one shared H100.", "rev-vdW-DF2 relaxation of a slab, 6 runs (72 to 82 atoms): 31 to 788 s each on 16 vCPUs (AMD EPYC, Intel Xeon).", "rev-vdW-DF2 single point on a slab, with a search for lower electronic states, 4 runs (72 to 82 atoms): 15 to 454 s each on 16 vCPUs (AMD EPYC, Intel Xeon).", "r²SCAN+rVV10 single point on a slab, with a search for lower electronic states, 2 runs (72 to 82 atoms): 108 to 184 s each on 16 vCPUs (AMD EPYC).", "optB88-vdW single point on a slab, with a search for lower electronic states, 2 runs (72 to 82 atoms): 43 to 113 s each on 16 vCPUs (AMD EPYC).", "RPBE single point on a slab, with a search for lower electronic states, 2 runs (72 to 82 atoms): 35 to 44 s each on 16 vCPUs (AMD EPYC).", "rev-vdW-DF2 force constants of an adsorbate by finite differences in the DFT code, 2 runs (82 atoms): 427 to 440 s each on 16 vCPUs (AMD EPYC)."]}